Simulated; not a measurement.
{"formula": "InAsS4", "space_group": "I-4", "property": "point defect", "of": {"defect": "S vacancy"}, "method": {"name": "r²SCAN+rVV10 supercell at one k-point, searched from several starting structures in PBEsol, corrected for its size, and set against HSE06's band edges", "program": "VASP 6.6.1, with our DFT code for the band edges and the permittivity, and pydefect 0.10.1 for the correction", "known_error": "Seven anion vacancies' levels were 0.6 eV from measured ones on average; formation energies were 0.5 eV off for Schottky and Frenkel pairs, nearly all in halides, and a like calculation of neutral oxygen vacancies was 0.8 eV off."}, "notes": ["Charges from +2 to −2 were calculated, in a supercell of 48 atoms whose images lie 11.4 Å apart. There, at one mean-value k-point, away from Γ, VASP relaxed 14 defect structures with PBEsol, and then, with r²SCAN+rVV10, the best at each charge that the defect held. A relaxation stops, often at its first step in the second functional, once it is predicted to gain under 4 meV more in the first or 8 meV in the second, and that gain is counted. One that runs out of steps may have up to 50 meV left. The size correction (after Kumagai and Oba) uses a static permittivity of 8.3 to 10.5 by axis.", "The remaining notes are on the crystal's structure and ground state.", "The gap in r²SCAN+rVV10 is typically 20 to 30% too narrow, by our tests."], "caution": "Some of these results are doubtful; see the notes after them.", "structure": {"cell": {"a": 5.703, "c": 9.33}, "sites": [["In", "2a", 0, 0, 0], ["As", "2c", 0, 0.5, 0.25], ["S", "8g", 0.2063, 0.2518, 0.3744]], "relaxed_in": "r²SCAN+rVV10", "starting_structure": "a calculated one from the Alexandria database"}, "values": {"host_band_gap_eV": 2.94, "stable_charges": [2, 1, 0, -1, -2], "transition_levels": [{"charges": "+2/+1", "above_valence_band_eV": 0.64, "below_conduction_band_eV": 2.29}, {"charges": "+1/0", "above_valence_band_eV": 0.65, "below_conduction_band_eV": 2.29}, {"charges": "0/-1", "above_valence_band_eV": 2.13, "below_conduction_band_eV": 0.81}, {"charges": "-1/-2", "above_valence_band_eV": 2.52, "below_conduction_band_eV": 0.42}], "formation_energy_with_fermi_level_at_valence_band_top_eV": {"+2": -0.25, "+1": 0.39, "0": 1.03, "-1": 3.16, "-2": 5.68}, "formation_energy_with_fermi_level_in_mid_gap_eV": 1.03, "growth_for_these_energies": {"favours_the_defect": "most", "chemical_potentials_from_elements_at_0_K_eV": {"S": 0.0}, "in_equilibrium_with": ["the phases into which the crystal would decompose, in its place", "elemental S"]}, "unpaired_electrons": {"+2": 0, "+1": 1, "0": 0, "-1": 1, "-2": 0}, "capture_of_a_carrier": {"charge_before": -1, "captures": "hole", "zero_phonon_line_eV": 2.13, "relaxation_energy_eV": 0.57, "mean_phonon_energy_meV": 22, "huang_rhys_factor": 25.3, "classical_barrier_to_nonradiative_capture_eV": 1.07, "emission_peak_if_radiative_eV": 1.56, "emission_width_at_300_K_eV": 0.42}}, "ground_state": {"method": "r²SCAN+rVV10", "program": "our DFT code", "energy_above_hull_meV_per_atom": 84, "magnetic_order": "none"}, "notes_on_the_results": {"notes": ["Aligned by the mean electrostatic potential, HSE06's valence-band top lies 0.43 eV below r²SCAN+rVV10's, and its conduction-band bottom 0.36 eV above r²SCAN+rVV10's, whose gap is 2.15 eV with the supercell's settings. Unless it is said below, a deep level stays put while those edges move, so its depth changes by that edge's shift.", "At a charge of +2, one In atom nearby moves 1.4 Å away from the site, and then has 4 S at 2.45 to 2.70 Å. At a charge of +1, with one unpaired electron and 83% of the atoms' spin on one As and three S, one In atom nearby moves 1.3 Å away from the site, and then has 4 S at 2.41 to 2.73 Å. At a charge of 0, its nearest As (at first 2.18 Å away) moves about 0.3 Å inwards, and its nearest In (at first 2.49 Å away) moves about 0.15 Å inwards. At a charge of −1, with one unpaired electron and 41% of the atoms' spin on one In, its nearest As (at first 2.18 Å away) moves about 0.35 Å inwards, and its nearest In (at first 2.49 Å away) moves about 0.3 Å inwards. At a charge of −2, its nearest As (at first 2.18 Å away) moves about 0.25 Å inwards, and its nearest In (at first 2.49 Å away) moves about 0.55 Å inwards.", "These energies put the crystal 84 meV per atom above its competing phases of other formulas, so it is taken as level with them, which narrows the chemical potentials' range or fixes them.", "At a charge of −1 the defect can capture a hole from the valence-band top, which frees 2.13 eV. The atoms then move, by 8.5 amu^½ Å in mass-weighted distance, and give 0.57 eV to phonons, so the emission peaks at 1.56 eV. Of that relaxation, 0.11 eV is the correction for the cell's size, mostly for the ions' polarisation beyond it. The motion and its forces are only those within the cell. By the forces that set off that motion, the phonons' mean energy is 22 meV, and so the Huang–Rhys factor is 25. That makes the band 0.27 eV wide at half its height in the cold, and 0.42 eV at 300 K. The two states' parabolas cross 1.1 eV up, which is the classical barrier to capture without light. Any error in HSE06's gap passes into these energies. Stiff modes rule the phonons' mean energy, so the Huang–Rhys factor is a lower bound. In our tests in GaN, this method's emission peaks were 0.15 to 0.9 eV too low.", "With the Fermi level less than 0.13 eV above the valence-band top, or less than 0.10 eV below the conduction-band bottom, its energy is below zero, so it would form until it had pushed the Fermi level back. No growth is in equilibrium with so unstable a crystal. Its own atoms' chemical potentials are on average 0.08 eV higher than those that are used, and one element's may be many times that, which would shift the formation energies, but not the levels.", "The charge +1 is stable by only 0.01 eV, which is within this method's error, so it may not be stable at all. Only the nearest neighbours are listed, so longer bonds may be left out. HSE06 often makes so wide a gap too narrow, by a few tenths of an eV or, in the widest, by over 2 eV, so levels may lie further from one edge or both than is given, and one just inside the true gap may be missed. The edges' error also passes into the formation energies of charged states, and of those with a shallow or localised carrier."]}, "run_times": {"this_property": ["Our DFT code, r²SCAN single point, 2 runs (6 atoms): 6 s (4×4×4 k-mesh) and 8 s (245 k-points) on 4 vCPUs.", "Our DFT code, r²SCAN single point with band energies, 2 runs (6 atoms, 4×4×4 k-mesh): 6 s (bands at 18 k-points) and 12 s (bands at 81 k-points) on 4 vCPUs (Intel Xeon 6975P-C).", "Our DFT code, HSE06 single point with band energies (6 atoms, 4×4×4 k-mesh, bands at 2 k-points): 19 s on 16 vCPUs (AMD EPYC).", "Our DFT code, r²SCAN single point with band energies (6 atoms, 5×5×5 k-mesh, bands at 4 k-points): 7 s on 4 vCPUs (AMD EPYC).", "Our DFT code, r²SCAN DFPT Γ-point phonons, permittivity and Born charges with their ground state (6 atoms, 5×5×5 k-mesh, further k-points of its own for the field's response): 26 s on 4 vCPUs (Intel Xeon 6975P-C).", "pydefect, finite-size charge corrections, 15 runs: 2 to 3 s each on 4 vCPUs, summing to 38 s.", "Its runs, timed or not, include those on the perfect crystal, and any on an element, but not those behind its hull of competing phases."]}}